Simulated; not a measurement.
{"formula": "Zn2In2O5", "space_group": "R3m", "property": "spontaneous polarisation and its reversal", "method": {"name": "r²SCAN, by the Berry phase along a path from a relaxed non-polar structure, at 0 K", "program": "The DFT code, with our own scripts for that structure, the path, the branch and the barrier", "known_error": "In our tests on 22 ferroelectric phases, the polarisation at 0 K was typically 28% from the one measured at finite temperature and usually too high, by half or more in all five with barriers under 5 meV per atom. At worst it was 6.6 times the measured one in SrBi₂Ta₂O₉ and 3.5 times in Sn₂P₂S₆, or 1.9 and 2.3 times other published values, which we took up only after seeing those misses. No measurement tests the barrier or the field."}, "notes": ["The polarisation by this route is the change from the reference, a non-polar structure halfway to the reversed crystal, on the one branch that the Berry phase follows over 7 points of a path from there to the crystal, which are interpolated and not relaxed. It is the charge that this route carries, and one that moves other atoms, or turns whole molecules, can give another size or the opposite sign.", "The reference was relaxed with its symmetry held, and is given with its own axes, origin and order of sites.", "The ideal field comes from the path's steepest slope of the energy against the polarisation, with the whole crystal turning over at once. Real crystals switch at far lower fields, by moving the walls between domains, if they don't break down first.", "The search went on to far references, which take a large shear, or a shift of over 1.2 Å for some atom or 0.56 Å as a root mean square.", "The remaining notes are on the crystal's structure and ground state.", "The gap of an oxide of Zn, Cd, In or tetravalent Sn in r²SCAN is often half the real one."], "caution": "Some of these results are doubtful; see the notes after them.", "values": {"spontaneous_polarisation_μC_per_cm2": null, "switching_barrier_upper_bound_meV_per_atom": 126, "polar_well_depth_upper_bound_meV_per_atom": 112, "ideal_switching_field_upper_bound_MV_per_cm": 4884, "polarisation_by_this_route_μC_per_cm2": 2.1, "its_components_along_the_axes_μC_per_cm2": {"c": -2.1}, "quanta_between_branches_μC_per_cm2": {"c": 471}, "shifts_along_the_polarisation_Å": {"Zn1": 0.06, "Zn2": -0.04, "In1": 0.0, "In2": 0.02, "O1": -0.02, "O2": -0.04, "O3": 0.02, "O4": -0.02, "O5": 0.06}, "reference_band_gap_eV": 1.32, "reference_energy_above_the_crystal_meV_per_atom": 112, "reference_structure": {"space_group": "C2/m", "cell": {"a": 5.108, "b": 3.895, "c": 11.323, "beta": 95.82}, "sites": [["Zn", "4i", 0.3574, 0, 0.7656], ["In", "2a", 0, 0, 0], ["In", "2c", 0, 0, 0.5], ["O", "2b", 0, 0.5, 0], ["O", "4i", 0.0125, 0, 0.19], ["O", "4i", 0.367, 0, 0.5943]]}}, "structure": {"cell": {"a": 3.433, "c": 34.108}, "sites": [["Zn", "3a", 0, 0, 0], ["Zn", "3a", 0, 0, 0.1592], ["In", "3a", 0, 0, 0.4132], ["In", "3a", 0, 0, 0.5793], ["O", "3a", 0, 0, 0.0805], ["O", "3a", 0, 0, 0.2165], ["O", "3a", 0, 0, 0.3495], ["O", "3a", 0, 0, 0.4772], ["O", "3a", 0, 0, 0.9429]], "relaxed_in": "r²SCAN", "starting_structure": "a calculated one from the Alexandria database"}, "ground_state": {"method": "r²SCAN", "program": "dft", "energy_above_hull_meV_per_atom": 94, "magnetic_order": "none"}, "notes_on_the_results": {"notes": ["The polarisation is given as this route's and not as the crystal's, since the route carries so little charge for its barrier that a field is unlikely to drive it.", "The shifts of the crystal's sites run from the reference to the crystal, and are measured from the mean of the O atoms. The largest shift in any direction is 0.90 Å, of O.", "The path has a hump, 64% of the way from the crystal to the reference. It may be far smaller or absent on a better path, and another route could be easier. Without the hump, the barrier would be the reference's own height.", "The path has a gap at every point that was calculated.", "A far one, in space group C2/m, lies 176 meV per atom above the crystal. It gives no polarisation, since it has no gap, or one under 0.15 eV, in r²SCAN (whose gaps are usually too narrow).", "A far one, in space group P-1, lies 180 meV per atom above the crystal. It gives no polarisation, since it has no gap, or one under 0.15 eV, in r²SCAN (whose gaps are usually too narrow)."]}, "run_times": {"this_property": ["r²SCAN relaxation, 3 runs (9 atoms): from 10 s (100 k-points, 2 steps) to 16 s (98 k-points, 12 steps) on 4 vCPUs (AMD EPYC), summing to 39 s.", "r²SCAN relaxation, 3 runs (9 atoms): from 13 s (384 k-points, 7 steps) to 17 s (84 k-points, 12 steps) on 16 vCPUs (AMD EPYC), summing to 45 s.", "r²SCAN single point (9 atoms, 384 k-points): 10 s on 4 vCPUs (AMD EPYC).", "r²SCAN single point, 2 runs (9 atoms): 12 s (800 k-points) and 14 s (936 k-points) on 16 vCPUs (AMD EPYC).", "r²SCAN single point with band energies, 2 runs (9 atoms, 100 k-points): 6 s (bands at 50 k-points) and 16 s (bands at 159 k-points) on 4 vCPUs (AMD EPYC).", "r²SCAN single point with Berry-phase polarisation, 6 runs (9 atoms, 9×9×9 k-mesh): 18 to 35 s each on 16 vCPUs (AMD EPYC), summing to 2.7 min.", "r²SCAN single point with Berry-phase polarisation (9 atoms, 9×9×9 k-mesh): 55 s on 4 vCPUs (AMD EPYC).", "The learned potential PET-OMat, screening of polarisation-switching paths (9 atoms, 2 paths): 12 s on 4 vCPUs (Intel Xeon).", "Together these used 71 vCPU-minutes."]}}